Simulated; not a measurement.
{"formula": "SrAl2O4", "space_group": "C2", "property": "refractive index and optical absorption", "method": {"name": "r²SCAN by independent particles, moved to HSE06's gap, without excitons, local fields, phonons or spin–orbit coupling", "program": "dft", "known_error": "In our tests on 54 crystals with direct gaps over 1.2 eV, it missed the refractive index measured below the gap by 3% on average, while Abbe numbers were about a quarter too high, and absorption near the edge was often only half the measured."}, "notes": ["The remaining notes are on the crystal's structure and ground state.", "The gap in r²SCAN is typically 20 to 30% too narrow, by our tests."], "caution": "The crystal's structure or ground state is in some doubt; see the notes after the results.", "values": {"refractive_index_at_long_wavelengths": 1.63, "electronic_permittivity": 2.65, "refractive_index_at_589_nm": 1.64, "refractive_index_at_589_nm_by_polarisation": {"at 28° from c": 1.64, "along b": 1.64, "at 32° from a": 1.65}, "birefringence_at_long_wavelengths": 0.017, "birefringence_at_589_nm": 0.017, "abbe_number": 60, "onset_of_direct_absorption_at_1_per_μm_eV": 6.49, "onset_above_band_gap_eV": 0.6, "onset_of_direct_absorption_at_10_per_μm_eV": 7.17, "direct_absorption_at_589_nm_per_μm": 0, "efficiency_of_an_ideal_solar_cell_0.5_μm_thick_by_direct_absorption_percent": 0.0}, "measured": ["Measured on Sr(AlO2)2 (P21): refractive index 1.663 (at 589 nm, greatest principal value).", "Measured on Sr(AlO2)2 (P21): refractive index 1.649 (at 589 nm, least principal value)."], "structure": {"cell": {"a": 8.974, "b": 5.069, "c": 8.502, "beta": 93.64}, "sites": [["Sr", "4c", 0.0126, 0, 0.2413], ["Al", "4c", 0.1659, 0.4799, 0.5529], ["Al", "4c", 0.1671, 0.5339, 0.9437], ["O", "2a", 0, 0.6722, 0], ["O", "2b", 0, 0.3044, 0.5], ["O", "4c", 0.1667, 0.6128, 0.7434], ["O", "4c", 0.1735, 0.1909, 0.9699], ["O", "4c", 0.1867, 0.7507, 0.4295]], "relaxed_in": "r²SCAN", "starting_structure": "a calculated one from the Materials Project"}, "ground_state": {"method": "r²SCAN", "program": "dft", "energy_above_hull_meV_per_atom": 15, "magnetic_order": "none"}, "notes_on_the_results": {"notes": ["Every transition is moved up by 1.03 eV, which makes the least direct gap 6.05 eV, as in HSE06. The band gap in HSE06 is 5.89 eV, and without phonons nothing is absorbed between the two.", "The transition across r²SCAN's least direct gap, at Γ, is weak: its Kane energy 2|p|²/m is 0.13 eV, as a mean over polarisations. The first transition at that point whose mean Kane energy is 1 eV or more lies 0.45 eV higher.", "Direct absorption that is under 1 per μm, but can still matter in a thick piece, begins at the least direct gap of 6.05 eV.", "Some polarisation reaches 1 per μm at 6.31 eV, and at 6.63 eV all of them do, a spread of 0.32 eV. The first polarisation lies at 9° from c and the last along b, 90° apart.", "Up to 13 eV, the mean ε₂, smoothed, has peaks of 3.0 at 9.7 eV and 2.7 at 11.5 eV.", "The onsets share the error of HSE06's gap. In our tests on crystals other than halides to which it gave 4 to 6 eV, HSE06 missed 14 measured band gaps by 0.4 eV on average, nearly always too narrow, and 28 edges of absorption by as much, either way.", "The remaining notes are on the crystal's structure and ground state.", "The crystal lies 15 meV per atom above another structure of this formula, a measured one (COD 2002284) in space group P2_1."]}, "run_times": {"this_property": ["HSE06 single point with band energies (14 atoms, 30 k-points, bands at 5 k-points): 36 s on 16 vCPUs (Intel Xeon).", "r²SCAN single point with independent-particle optics, 2 runs (14 atoms, 96 k-points): 17 s (1 k-point for the optics, 37 empty bands) and 6.1 min (52 empty bands) on 4 vCPUs (AMD EPYC).", "Together these used 35 vCPU-minutes."]}}